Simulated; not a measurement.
{"formula": "Ca2WO5", "space_group": "P2_1/c", "property": "dielectric response", "method": {"name": "r²SCAN perturbation theory, at 0 K", "program": "dft"}, "notes": ["The indices and the reflectance, at normal incidence, hold well below the gap and above the vibrations, and the polarisability is by Clausius and Mossotti's relation. A single permittivity is a mean over directions, and the single index and the reflectance follow from the mean electronic permittivity. The principal indices are listed lowest first, and the birefringence is their spread.", "Tensors have x along a and y in the plane of a and b, and a Born tensor is that of the atom at its site's listed position, with a row for each direction of the field. An element's sites are numbered in the structure's order.", "The listed frequencies are harmonic, at Γ and transverse, with each degenerate set given once, and a negative one is imaginary. Stability away from Γ wasn't calculated.", "The values leave out spin–orbit coupling.", "The remaining notes are on the crystal's structure and ground state.", "In a wide-gap oxide of Ti, V, Nb, Ta, Mo or W, the gap in r²SCAN is typically 0 to 15% below the measured edge of absorption, by our tests."], "caution": "Some of these results are doubtful; see the notes after them.", "structure": {"cell": {"a": 7.435, "b": 5.285, "c": 11.062, "beta": 109.11}, "sites": [["Ca", "4e", 0.1542, 0.0812, 0.3137], ["Ca", "4e", 0.3406, 0.5103, 0.1292], ["W", "2a", 0, 0, 0], ["W", "2b", 0.5, 0, 0], ["O", "4e", 0.0055, 0.229, 0.6126], ["O", "4e", 0.1139, 0.7033, 0.6457], ["O", "4e", 0.2511, 0.1277, 0.0003], ["O", "4e", 0.3929, 0.6926, 0.9276], ["O", "4e", 0.4438, 0.1538, 0.8332]], "relaxed_in": "r²SCAN", "starting_structure": "a calculated one from the Materials Project"}, "values": {"static_permittivity": null, "electronic_permittivity": 4.2, "ionic_permittivity": null, "refractive_index": 2.05, "principal_refractive_indices": [2.02, 2.062, 2.064], "birefringence": 0.044, "reflectance_below_the_gap": 0.118, "electronic_polarisability_Å3_per_formula_unit": 12.6, "static_permittivity_tensor": null, "electronic_permittivity_tensor": [[4.26, 0, 0.01], [0, 4.25, 0], [0.01, 0, 4.08]], "born_charges_e": [{"site": "Ca1", "mean": 2.62, "tensor": [[2.23, 0.04, 0.09], [0.01, 2.7, -0.08], [-0.02, 0.05, 2.92]]}, {"site": "Ca2", "mean": 2.54, "tensor": [[2.36, 0.05, -0.13], [-0.04, 2.87, -0.05], [-0.03, -0.33, 2.39]]}, {"site": "W1", "mean": 7.19, "tensor": [[8.26, 1.06, -0.09], [-0.13, 6.55, -0.31], [-0.02, 0.3, 6.75]]}, {"site": "W2", "mean": 7.3, "tensor": [[8.31, -0.75, 0.1], [0.42, 7.19, -0.25], [0.1, -0.32, 6.39]]}, {"site": "O1", "mean": -2.39, "tensor": [[-1.79, -0.53, 0.37], [-0.24, -2.83, 1.13], [0.18, 1.02, -2.57]]}, {"site": "O2", "mean": -2.39, "tensor": [[-1.9, -0.25, -0.26], [-0.2, -2.34, -1.18], [-0.09, -0.73, -2.93]]}, {"site": "O3", "mean": -2.78, "tensor": [[-5.55, -0.05, -0.05], [0.01, -1.69, 0.08], [0.04, 0.06, -1.11]]}, {"site": "O4", "mean": -2.38, "tensor": [[-1.91, -0.75, -0.26], [-0.47, -3.53, -0.94], [-0.16, -0.88, -1.71]]}, {"site": "O5", "mean": -2.45, "tensor": [[-1.74, -0.1, 0.24], [-0.04, -2.05, 0.82], [0.04, 0.72, -3.55]]}], "infrared_active_frequencies_cm-1": [-103, -81, 76, 87, 105, 109, 116, 116, 133, 143, 155, 182, 187, 191, 198, 199, 206, 214, 216, 221, 227, 231, 253, 255, 260, 264, 278, 297, 308, 322, 323, 337, 370, 383, 387, 389, 404, 410, 423, 435, 464, 537, 539, 563, 592, 603, 623, 634, 644, 657, 760], "permittivity_that_each_adds": null, "other_optical_frequencies_cm-1": [106, 124, 150, 153, 177, 190, 192, 207, 212, 234, 237, 248, 250, 264, 277, 279, 285, 286, 289, 296, 316, 319, 333, 344, 440, 446, 448, 454, 480, 491, 508, 513, 608, 629, 633, 652, 689, 700, 816, 820, 875, 875], "highest_polar_longitudinal_frequency_cm-1": 804}, "ground_state": {"method": "r²SCAN", "program": "dft", "energy_above_hull_meV_per_atom": 41, "magnetic_order": "none"}, "notes_on_the_results": {"notes": ["The static permittivity is too unsure to count as a result. A vibration at Γ is imaginary, at 103i cm⁻¹, so in r²SCAN the crystal would distort, unless zero-point motion or heat holds it. The ions' response holds only at a minimum. Moving the atoms along the vibration at 103i cm⁻¹ would lower the space group to Pc. From the electrons and the real vibrations alone, the static permittivity would be 18.4 along b, and from 15.7 to 21.5 in the plane of a and c, with a mean of 18.5. That leaves out a polar vibration that came out imaginary or at zero, so a real crystal's value may be far higher for a field along that vibration's dipole.", "The lowest optical vibration's kinetic energy is 48% W, 41% O and 11% Ca, and the highest one's 99% O.", "By site, the lowest vibration's kinetic energy is 27% W1, 21% W2 and 12% O1.", "The structure's symmetry forbids piezoelectricity.", "The remaining notes are on the crystal's structure and ground state.", "Learned potentials relaxed some other structures of this formula and put them higher, and DFT didn't calculate them, so one may still be lower."], "on_the_method": {"known_error": "In our tests against measurements, in r²SCAN, electronic permittivities under 5, in transition metals' compounds, were typically 10% off (4 crystals)."}}, "run_times": {"this_property": ["r²SCAN DFPT Γ-point phonons, permittivity and Born charges with their ground state (32 atoms, 24 k-points, further k-points of its own for the field's response): 11 min on 4 vCPUs (Intel Xeon Platinum 8223CL)."]}}